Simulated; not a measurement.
{"formula": "HfZrNi4Ga2", "space_group": "P-6m2", "property": "Bader charges", "method": {"name": "r²SCAN, with Bader's analysis of the density", "program": "our DFT code", "known_error": "In our tests on over 100 crystals, our DFT code's and VASP's mean charges of an element differed by 0.01 e in the median, and by about 0.3 e at most, in perchlorates, where our DFT code's match a calculation with all the electrons."}, "notes": ["A Bader charge is not an oxidation state: in a salt it's usually smaller, and in an alloy it also counts how the atoms share the space.", "Our own script averages the atoms' charges, and gives any maximum of the density on a bond between two like atoms of a non-metal or metalloid to those atoms.", "Electrons between the atoms, as in an electride, count as an atom's unless the density has a maximum there.", "The values leave out spin–orbit coupling."], "structure": {"cell": {"a": 4.049, "c": 8.025}, "sites": [["Hf", "1a", 0, 0, 0], ["Zr", "1d", "1/3", "2/3", 0.5], ["Ni", "2g", 0, 0, 0.333], ["Ni", "2h", "1/3", "2/3", 0.1637], ["Ga", "2i", "2/3", "1/3", 0.2485]], "relaxed_in": "r²SCAN", "starting_structure": "a calculated one from the Open Quantum Materials Database"}, "values": {"mean_charges_e": {"Hf": 1.7, "Zr": 1.66, "Ni": -0.84, "Ga": 0.0}, "mean_basin_volumes_Å3": {"Hf": 13.4, "Zr": 13.5, "Ni": 14.5, "Ga": 14.4}}, "ground_state": {"method": "r²SCAN", "program": "our DFT code", "energy_above_hull_meV_per_atom": 0, "magnetic_order": "none"}, "run_times": {"this_property": ["Our DFT code, r²SCAN single point with Bader charges (8 atoms, 864 k-points): 42 s on 4 vCPUs (AMD EPYC)."]}}